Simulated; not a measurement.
{"formula": "LaMg2Pt4Al", "space_group": "R-3m", "property": "electric field gradients and quadrupole couplings", "method": {"name": "r²SCAN", "program": "our DFT code", "known_error": "In our tests on 74 crystals, 83 quadrupole couplings of various elements lay typically 10% from the measured ones, and within 25% four times in five, though small ones can be far off."}, "notes": ["The gradients are for atoms at rest. Vzz is the tensor's principal value of largest size. A coupling is the size of eQVzz/h, for the isotope's tabulated quadrupole moment Q (Stone, IAEA, INDC(NDS)-0833, 2021). A site's number counts its element's sites in the structure's order. The gradients are calculated with harder PAW data than usual, which can change the gradients at elements other than Pt by about a tenth.", "Spin–orbit coupling is left out, which can move the gradients at and beside Pt. In our tests it moved some heavy elements' by next to nothing, and Bi's in Bi₂Se₃ by over half."], "caution": "Some of these results are doubtful; see the notes after them.", "structure": {"cell": {"a": 4.389, "c": 26.34}, "sites": [["La", "3a", 0, 0, 0], ["Mg", "6c", 0, 0, 0.2382], ["Pt", "6c", 0, 0, 0.1358], ["Pt", "6c", 0, 0, 0.4039], ["Al", "3b", 0, 0, 0.5]], "relaxed_in": "r²SCAN", "starting_structure": "a calculated one from the Alexandria database"}, "values": {"sites": {"La": {"Vzz_1e21_V_per_m2": -6.71, "asymmetry": 0.0, "isotope": "139La", "quadrupole_coupling_size_MHz": 33.4, "highest_NQR_line_MHz": 7.16}, "Mg": {"Vzz_1e21_V_per_m2": 1.34, "asymmetry": 0.0, "isotope": "25Mg", "quadrupole_coupling_size_MHz": 6.43, "highest_NQR_line_MHz": 1.93}, "Al": {"Vzz_1e21_V_per_m2": -0.48, "asymmetry": 0.0, "isotope": "27Al", "quadrupole_coupling_size_MHz": 1.71, "highest_NQR_line_MHz": 0.512}}}, "ground_state": {"method": "r²SCAN", "program": "our DFT code", "energy_above_hull_meV_per_atom": 68, "magnetic_order": "none"}, "notes_on_the_results": {"notes": ["At Pt2, a coarser mesh of k-points changes the gradient by 16%.", "By Löwdin's projections, Pt1's d orbitals hold 9.25 electrons, and dxy + dx²−y² − (dxz + dyz)/2 − dz² is −0.07, with z along the axis of Vzz; Pt2's d orbitals hold 9.22 electrons, and dxy + dx²−y² − (dxz + dyz)/2 − dz² is +0.06, with z along the axis of Vzz. These counts move charge from anions to cations, so they compare only between sites with like neighbours, and to about 0.03 electron. A positive imbalance makes Vzz more positive, but uneven p orbitals, which aren't counted, often outweigh it.", "The gradient at Pt1 and Pt2 is what is left of large parts that cancel. In our repeats of gradients over 0.3 × 10²¹ V/m² that passed our other checks, our DFT code's and VASP's sizes differed by over a quarter at 3 of 36 sites of Pd and 12 of 55 of Pt.", "At La, Mg and Al, a coarser mesh of k-points may change the gradient by up to a quarter, or by 0.04 × 10²¹ V/m² where it is small.", "The remaining notes are on the crystal's structure and ground state.", "Spin–orbit coupling takes the ground state's density of states at the Fermi level from 0.40 to 0.49 per eV per atom."]}, "run_times": {"this_property": ["Our DFT code, r²SCAN single point with electric field gradients (8 atoms, 3,200 k-points, 800 eV cutoff): 44 s on 16 vCPUs (AMD EPYC).", "Our DFT code, r²SCAN single point with electric field gradients (8 atoms, 1,350 k-points, 800 eV cutoff): 50 s on 4 vCPUs (AMD EPYC).", "Our DFT code, r²SCAN single point (8 atoms, 722 k-points): 16 s on 4 vCPUs (AMD EPYC).", "Together these used 16 vCPU-minutes."]}}